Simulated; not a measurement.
{"subject": "Segregation of H as an interstitial to the Σ3 (111)[1-10] symmetric tilt boundary of RuAl (CsCl type)", "series": ["Guests as interstitials at the Σ3 (111)[1-10] symmetric tilt boundary of RuAl (CsCl type), in which the guest changes", "H as an interstitial at the grain boundaries of RuAl (CsCl type), in which the boundary changes"], "method": "Plane-wave PAW r²SCAN, at a cutoff of 510 eV, with no spin–orbit coupling, zero-point energy or entropy. The periodic cell has 112 sites and one guest for every 0.62 nm² of the boundary, 8.4 Å from its images. Its size is fixed, and its second boundary, whose atoms are held, is 12.5 Å away. The learned potential PET-MAD proposed forms at the boundary from 49 starts. r²SCAN relaxed 8 of those forms, mostly the likeliest to be lowest. The perfect crystal, in a cell of 128 sites, was searched likewise. Throughout, the perfect crystal included, the guest is an added atom. It may prefer another sort of site, which isn't compared here. A guest beside a vacancy wasn't tried, and a large one may lie lower there. Relaxations ran to 0.015 eV/Å, looser than the program's default, on 6 k-points with a Gaussian smearing of 0.25 eV. Each energy is a single point on 39 k-points, at a smearing of 0.15 eV, with a search for lower electronic states, extrapolated to no smearing. In those the program solves a few k-points and interpolates to the rest, which isn't its default, and the search's trials take a coarser mesh. The other cells' meshes are about as dense. The other methods are such single points on r²SCAN's lowest structures, scaled to their own volume of RuAl: PBEsol (480 eV, lengths × 0.9975) and RPBE (480 eV, lengths × 1.0131). Neighbours are an element's atoms up to 1.25 times as far as its nearest. A segregation energy is a form's energy less that of the guest's lowest form in the perfect crystal, so a negative one means that the boundary binds it. Whether the guest would dissolve or precipitate isn't tested.", "known_errors": "In our tests on 6 cases in conducting compounds, twice the area moved the lowest segregation energy by 0.03 eV on average (3% of the mean size, and at most 0.05 eV), and the change in the work of separation by 0.02 eV on average (2% of the mean size, and at most 0.03 eV). Harder searches on other potentials found a form over 0.05 eV lower, in the bulk or at the boundary, in 1 of 20 random cases, and on the faces in 1 of 20. The wider cells were of NiAl, RuAl and TiN, the searches were in those, ZrN and TaN, and neither had a silicide or an antisite. An added guest in a conducting compound has many forms. ", "lab_check": "Too few measurements could be compared to pass or fail our segregation energies in conducting compounds. Against the only one, a loosely measured free energy in NiAl, r²SCAN bound the guest too strongly, by 438% of the measured size.", "clean_boundary": {"method": "r²SCAN", "crystal": "CsCl type", "sigma": 3, "disorientation_deg": 60.0, "energy_J_m2": 1.557, "excess_volume_A": 0.43, "work_of_separation_J_m2": 4.41, "roomiest_hole_radius_A": 2.08, "roomiest_hole_radius_in_the_bulk_A": 1.67, "repeat_in_coincidence_cells": 1, "found_by": "A search of 1,140 trials on interatomic potentials, ranked by the learned PET-MAD, varied the grains' slide, the boundary's number of atoms and its repeat, at the crystal's composition. r²SCAN relaxed the lowest candidates, and this is the lowest of those that ended soundly, or the simplest that ties with it."}, "in_the_perfect_crystal": [{"form": "interstitial", "r²SCAN": {"nearest_site_of_the_clean_cell_A": 1.62, "guest_to_neighbours_A": {"Ru": [1.67, 1.67], "Al": [1.84, 1.84]}, "guest_Voronoi_volume_A3": 7.5, "largest_move_of_the_host_A": 0.12, "guest_Bader_charge_e": -0.55}}], "at_the_boundary": [{"form": "interstitial, 3.9 Å from the plane", "such_places_per_nm2": 77.86, "r²SCAN": {"nearest_site_of_the_clean_cell_A": 1.6, "guest_to_neighbours_A": {"Ru": [1.68, 1.69], "Al": [1.9, 1.92]}, "guest_Voronoi_volume_A3": 7.8, "largest_move_of_the_host_A": 0.13, "guest_Bader_charge_e": -0.52, "segregation_energy_eV": -0.05}}, {"form": "interstitial, on the plane", "such_places_per_nm2": 19.46, "r²SCAN": {"nearest_site_of_the_clean_cell_A": 1.77, "guest_to_neighbours_A": {"Ru": [1.79, 1.79], "Al": [2.15, 2.15, 2.29, 2.29]}, "guest_Voronoi_volume_A3": 9.6, "largest_move_of_the_host_A": 0.05, "guest_Bader_charge_e": -0.45, "segregation_energy_eV": -0.01}}, {"form": "interstitial, 1.3 Å from the plane", "such_places_per_nm2": 77.86, "r²SCAN": {"nearest_site_of_the_clean_cell_A": 1.64, "guest_to_neighbours_A": {"Ru": [1.7, 1.75], "Al": [1.8, 1.88]}, "guest_Voronoi_volume_A3": 8.8, "largest_move_of_the_host_A": 0.19, "guest_Bader_charge_e": -0.58, "segregation_energy_eV": 0.31}}, {"form": "interstitial, 2.4 Å from the plane", "such_places_per_nm2": 77.86, "r²SCAN": {"nearest_site_of_the_clean_cell_A": 1.57, "guest_to_neighbours_A": {"Ru": [1.66, 1.72], "Al": [1.8, 1.81]}, "guest_Voronoi_volume_A3": 7.5, "largest_move_of_the_host_A": 0.11, "guest_Bader_charge_e": -0.59, "segregation_energy_eV": 0.41}}], "lowest_form": {"segregation_energy_eV": {"r²SCAN": -0.05, "PBEsol": -0.06, "RPBE": -0.05}, "agreement": "In PBEsol the boundary binds the guest. In r²SCAN and RPBE the value is within 0.05 eV of zero. They span 0.01 eV, or 17% of the largest."}, "cohesion": {"method": "The cell is parted at a weak cut, though not the weakest, by 13 Å of vacuum, with a dipole correction, and relaxed. The change in the work of separation is the guest's energy on the faces less that in its lowest form at the boundary (Rice and Wang's measure), so a positive one strengthens it and a negative one embrittles it. This is ideal brittle parting, with no plasticity, and it matters only as far as the guest gathers there. r²SCAN relaxed 6 of the potential's forms on the faces.", "lab_check": "Too few measurements could be compared to pass or fail our changes to cohesion in conducting compounds. r²SCAN had the right sign for 0 of 2 guests that mechanical tests find to strengthen NiAl's boundaries, or for 2 of 2 with the guest left where the cut finds it. No other compound was checked.", "doubts": ["Some of these results are doubtful; see the notes after them."], "with_the_guest_in_its_lowest_form_on_or_just_under_either_face": {"form": "added, 0.9 Å beyond the outermost plane of a face that ends in Al", "r²SCAN": {"guest_to_neighbours_A": {"Ru": [1.69], "Al": [1.92]}, "largest_move_of_the_host_A": 0.17, "guest_Bader_charge_e": -0.46, "change_in_work_function_eV": 0.05, "segregation_energy_eV": -1.21}, "change_in_work_of_separation_eV_per_guest": {"r²SCAN": -1.17, "PBEsol": -1.11, "RPBE": -1.1}, "at_this_coverage": {"r²SCAN": {"J_m2": -0.3, "percent_of_the_clean_work": -6.9}}, "agreement": "The methods agree on the sign. In r²SCAN, PBEsol and RPBE it lowers the work of this parting, which may not be the easiest. They span 0.07 eV, or 6% of the largest."}, "with_the_guest_left_where_that_cut_finds_it": "That cut misses the guest, which stays 2.6 Å under a face.", "notes_on_the_results": {"doubts": ["In r²SCAN, PBEsol and RPBE, on the faces, the cell without the guest is magnetic, and the guest can change its moments.", "So its faces are metastable, and the value of a guest that disturbs them is unsure by up to about 0.8 eV."]}}, "structure": {"about": "The lowest form at the boundary, relaxed in r²SCAN, in Å, from the guest outwards. The boundary is normal to z.", "cell": [[8.437, 0.0, 0.0], [4.219, 7.307, 0.0], [0.0, 0.0, 24.968]], "atoms": "H 0.00 0.00 0.00; Ru -1.49 -0.49 -0.61; Ru 0.67 0.77 1.35; Al 0.67 0.77 -1.60; Al 0.67 -1.79 0.13; Al -1.48 1.98 0.13; Al -1.48 -0.49 1.97; Ru 2.74 -0.48 -0.60; Ru 0.64 -1.70 -2.36; Ru 0.65 -1.69 2.73; Ru 0.64 3.16 -0.60; Al 2.76 1.96 0.12; Ru -1.47 1.95 -2.37; Al 2.77 -0.50 1.94; Ru -1.45 -2.92 1.26; Al -1.47 -2.93 -1.49; Al -1.47 -0.49 -3.25; Ru -1.46 1.95 2.72; Al 0.65 3.21 1.94; Ru -3.57 0.74 1.27; Al -3.59 0.73 -1.49; Al -3.59 -1.71 0.15; Al 0.64 0.73 3.94; Ru 2.76 1.96 -2.37; Ru 0.64 0.73 -4.14; Al 2.75 -0.49 -3.24; Ru 2.74 1.95 2.71; Al 0.64 3.17 -3.25; Ru -3.57 -1.70 -2.35; Ru -3.58 -1.70 2.75; Al -1.47 -2.92 3.88; Al 0.64 -1.71 -4.86; Ru -1.47 -2.92 -4.12; Al -3.58 0.74 3.88; Ru 0.64 -1.71 5.05; Al -1.47 1.95 -4.86; Ru -3.58 0.73 -4.12; Ru -1.48 1.95 5.04; Ru 4.86 3.15 -0.63; Al 2.75 1.95 -4.86; Al -1.46 -0.48 5.85; Ru 2.75 1.95 5.03; Al 4.86 3.17 1.92; Ru -1.47 -0.49 -6.00; Al -3.58 -1.71 -4.85; Ru -3.58 -1.70 5.07; Al 2.74 -0.48 5.85; Ru -5.69 -2.93 1.26; Al -5.68 -2.92 -1.49; Ru 0.63 0.73 6.53; Ru 2.75 -0.49 -6.00; Al 4.86 3.17 -3.26; Al 0.64 3.15 5.84; Al 0.64 0.73 -6.65; Ru 0.64 3.17 -6.00; Ru -1.48 -2.92 6.50; Al -1.47 -2.92 -6.65; Ru -3.58 0.72 6.50; Al -5.69 -2.92 3.88; Al -3.58 0.73 -6.65; Ru -5.69 -2.92 -4.12; Ru 0.64 -1.71 -7.45; Ru -1.47 1.95 -7.45; Al 0.64 -1.70 7.64; Al -1.47 1.95 7.63; Ru 2.75 1.95 -7.45; Al 4.85 3.16 5.84; Al 2.75 1.95 7.63; Ru 4.86 3.17 -6.00; Ru -3.58 -1.71 -7.45; Ru -1.47 -0.49 8.38; Al -3.58 -1.70 7.65; Al -1.47 -0.49 -8.61; Ru 2.75 -0.49 8.38; Ru 0.64 3.17 8.38; Al 2.75 -0.49 -8.61; Ru -5.69 -2.92 6.50; Al 0.64 3.16 -8.61; Al -5.69 -2.92 -6.65; Al 0.64 0.73 9.25; Al -1.47 -2.92 9.24; Ru 0.64 -1.71 -9.77; Al -3.58 0.73 9.24; Ru -1.47 1.95 -9.77; Ru 4.86 3.17 8.37; Ru 0.64 -1.71 10.12; Ru 2.75 1.95 -9.77; Al 4.86 3.16 -8.61; Ru -1.47 1.95 10.12; Ru -3.58 -1.71 -9.77; Al 0.64 0.73 -10.57; Ru 2.75 1.95 10.12; Ru -3.58 -1.71 10.13; Al -1.47 -2.92 -10.57; Al -1.47 -0.49 11.01; Al -3.58 0.73 -10.57; Al -5.69 -2.92 9.24; Ru -1.47 -0.49 -11.22; Al 2.75 -0.49 11.01; Al 0.64 3.16 11.00; Ru 2.75 -0.49 -11.22; Ru 0.64 3.16 -11.22; Ru 0.64 0.73 11.87; Ru -1.47 -2.93 11.87; Al -5.69 -2.92 -10.57; Ru -3.58 0.73 11.87; Al 4.86 3.16 11.00; Al 0.64 -1.71 -12.36; Al -1.47 1.95 -12.36; Ru 4.86 3.16 -11.22; Al 2.75 1.95 -12.36; Al -3.58 -1.71 -12.35; Ru -5.69 -2.93 11.87"}, "run_times": ["relaxations with the learned potential PET-MAD, which propose the guest's sites, 3 runs (112 to 128 atoms): 80 to 151 s each on 16 vCPUs (AMD EPYC).", "r²SCAN relaxation, 13 runs (112 to 129 atoms): 104 to 347 s each on 8 vCPUs (AMD EPYC, Intel Xeon).", "r²SCAN single point, with a search for lower electronic states, in the DFT code, 8 runs (112 to 128 atoms): 30 to 120 s each on one H200.", "r²SCAN single point, with a search for lower electronic states, in the DFT code (129 atoms): 34 s on one H100.", "PBEsol stresses of the perfect crystal, for its lattice, in the DFT code (2 atoms): 5 s on 16 vCPUs (AMD EPYC).", "PBEsol single point, with a search for lower electronic states, in the DFT code, 5 runs (112 to 129 atoms): 20 to 49 s each on one H200.", "RPBE stresses of the perfect crystal, for its lattice, in the DFT code (2 atoms): 5 s on 16 vCPUs (AMD EPYC).", "RPBE single point, with a search for lower electronic states, in the DFT code, 2 runs (128 to 129 atoms): 24 s each on one H100.", "r²SCAN single point, with a search for lower electronic states, in the DFT code (113 atoms): 403 s on 16 vCPUs (AMD EPYC).", "PBEsol single point, with a search for lower electronic states, in the DFT code, 2 runs (112 to 113 atoms): 525 to 563 s each on 8 vCPUs (AMD EPYC, Intel Xeon).", "RPBE single point, with a search for lower electronic states, in the DFT code, 2 runs (112 to 113 atoms): 418 to 515 s each on 8 vCPUs (Intel Xeon).", "r²SCAN relaxation, in which at least one calculation stopped for want of memory, 8 runs: 238 to 473 s each on 8 vCPUs (AMD EPYC, Intel Xeon).", "r²SCAN relaxation (112 atoms): 698 s on 16 vCPUs (AMD EPYC).", "r²SCAN relaxation, 7 runs (112 to 113 atoms): 14 to 31 s each on one H200.", "RPBE single point, with a search for lower electronic states, in the DFT code, 3 runs (112 to 113 atoms): 59 to 76 s each on one H200."]}